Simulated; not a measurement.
{"formula": "KNaLaNbO5", "space_group": "P4/nmm", "property": "point defect", "of": {"defect": "Ba on K's site"}, "method": {"name": "HSE06 supercell at one k-point, with the atoms held where r²SCAN left them after a search in PBEsol, and corrected for its size", "program": "VASP 6.6.1, with our DFT code for the band gap and the permittivities, and pydefect 0.10.1 for the correction"}, "notes": ["Charges from +1 to −1 were calculated, in a supercell of 72 atoms whose images lie 11.6 Å apart. There, at one mean-value k-point, away from Γ, VASP relaxed twelve defect structures with PBEsol, and then, with r²SCAN, the best at each charge that the defect held. A relaxation stops, often at its first step in the second functional, once it is predicted to gain under 4 meV more in the first or 8 meV in the second, and that gain is counted. One that runs out of steps may have up to 50 meV left. The size correction (after Kumagai and Oba) uses a static permittivity of 13.7 to 13.9 by axis.", "Only the nearest neighbours are listed, so longer bonds may be left out.", "In such a compound of Nb, HSE06's gap may be too wide as well as too narrow, and the levels' depths err with it.", "The remaining notes are on the crystal's structure and ground state.", "In a wide-gap oxide of Ti, V, Nb, Ta, Mo or W, the gap in r²SCAN is typically 0 to 15% below the measured edge of absorption, by our tests."], "caution": "Some of these results are doubtful; see the notes after them.", "structure": {"origin_choice": 2, "cell": {"a": 5.796, "c": 8.271}, "sites": [["K", "2a", 0.75, 0.25, 0], ["Na", "2c", 0.25, 0.25, 0.2413], ["La", "2b", 0.75, 0.25, 0.5], ["Nb", "2c", 0.25, 0.25, 0.747], ["O", "2c", 0.25, 0.25, 0.9686], ["O", "8j", 0.0216, 0.0216, 0.6762]], "relaxed_in": "r²SCAN", "starting_structure": "a measured one from the Crystallography Open Database"}, "values": {"host_band_gap_eV": 5.07, "stable_charges": [1, 0], "further_charges_may_be_stable": true, "transition_levels": [{"charges": "+1/0", "above_valence_band_eV": null, "below_conduction_band_eV": null}]}, "ground_state": {"method": "r²SCAN", "program": "our DFT code", "energy_above_hull_meV_per_atom": 0, "magnetic_order": "none"}, "notes_on_the_results": {"notes": ["VASP then ran HSE06 on three of the defect's structures and on the perfect cell, with the atoms held. Those are the states that were stable in r²SCAN or might become so, and the hybrid hasn't tested any other charge. The valence-band top is the perfect cell's highest level, moved by r²SCAN's step from its k-point to the true top, and the gap of 5.1 eV is HSE06's by our DFT code.", "As the Fermi level rises through the gap, the defect's charge goes from +1 to 0. (+1/0) isn't settled: at a charge of 0, the study in r²SCAN, with self-interaction taken out, traps its electron, and the hybrid binds it less than that study does, and by under 0.6 eV if at all, on a structure from that study. It isn't known whether the defect can turn negative.", "Counting from the valence-band top, the study from r²SCAN's energies, in the same gap, has (+1/0) at 4.10 eV. That study's energy at a charge of 0 isn't plain r²SCAN's, whose self-interaction tends to spread a carrier. The trapped electron's energy is taken from its orbital, as calculated in the same structure without that carrier.", "At a charge of +1, it has 12 O at 2.79 to 3.55 Å and 4 Na at 3.48 to 3.67 Å, where K had 12 O at 2.91 to 3.38 Å and 4 Na at 3.52 Å.", "With self-interaction taken out, the study in r²SCAN traps an electron 0.97 eV from the conduction-band bottom, at a charge of 0. Methods can differ by half an eV or more on such a carrier, even on one structure.", "Much of the conduction-band bottom lies on La, whose 4f levels r²SCAN misplaces, so the defect's levels are less sure than usual. At a charge of −1 the extra electrons spread widely from each of the search's usual starting structures that settled in PBEsol, whose conduction band lies too low. So four distorted starting structures were relaxed again at a k-point where that band lies 0.20 eV higher. The lowest structure that kept those electrons localised gave no such state back at the usual k-point, with its atoms held. A DX centre isn't ruled out.", "These further numbers aren't settled. A state at a charge of 0 isn't counted, since a carrier is bound less than in r²SCAN with its self-interaction taken out. If it is counted, then by HSE06's own states, at +1 and 0, (+1/0) lies 0.42 eV below the conduction-band bottom.", "No starting structure put a second electron into the first one's distortion, so a state with two may lie lower than any here, which would deepen its level or add one."], "on_the_method": {"known_error": "Twenty donors' levels were 0.13 eV from measured ones on average, but the eight deeper than 0.1 eV were 0.3 off and the worst 1.2."}}, "run_times": {"this_property": ["Our DFT code, r²SCAN single point (18 atoms, 36 k-points): 7 s on 4 vCPUs (Intel Xeon 6975P-C).", "Our DFT code, HSE06 single point (18 atoms, 32 k-points): 42 s on 16 vCPUs (AMD EPYC).", "Our DFT code, r²SCAN single point with band energies (18 atoms, 64 k-points, bands at 4 k-points): 12 s on 4 vCPUs (AMD EPYC).", "Our DFT code, r²SCAN DFPT Γ-point phonons, permittivity and Born charges with their ground state (18 atoms, 36 k-points, further k-points of its own for the field's response): 37 s on 16 vCPUs (AMD EPYC).", "pydefect, finite-size charge corrections, 25 runs: 2 to 3 s each on 4 vCPUs, summing to 66 s.", "Its runs, timed or not, include those on the perfect crystal, and the semilocal search for the defect's structures."]}}